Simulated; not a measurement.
{"formula": "GeSi", "space_group": "F-43m", "property": "point defect", "of": {"defect": "O on Ge's site"}, "method": {"name": "DD-RSH-CAM supercell at one k-point, with the atoms relaxed from where r²SCAN left them after a search in PBEsol, and corrected for its size, with r²SCAN's changes of energy in a larger supercell of 128 atoms", "program": "VASP 6.6.1, with our DFT code for the band gap and the permittivities, and pydefect 0.10.1 for the correction", "known_error": "This sort of defect wasn't checked systematically, but donors' levels deeper than 0.1 eV were 0.4 eV from measured ones on average, and anion vacancies' 0.2 eV; those tests had no larger supercell and no relaxation in the hybrid. This method failed a later check on impurities of many sorts, though it would have passed without the cases in Ge. It missed 6 of 24 measured levels, and we allowed at most a fifth. With each missed one put at a band edge, it was off by 19% of the gap on average, and a guess of mid-gap by 28%. That leaves out 82 more, which it hadn't settled or hadn't been run for. Of the 17 in hosts other than Ge it missed 3, and was off by 14%, against that guess's 25%."}, "notes": ["VASP then relaxed the perfect cell and five of the defect's structures in DD-RSH-CAM, on the same lattice. The perfect cell's atoms hardly moved. The valence-band top is the perfect cell's highest level, moved by r²SCAN's step from its k-point to the true top, and the gap of 1.0 eV is DD-RSH-CAM's by our DFT code. DD-RSH-CAM's share of exact exchange falls from 100% at short range to 8% at long range, which is the inverse of the crystal's electronic permittivity, and is half way between at 0.4 Å.", "Only the nearest neighbours are listed, so longer bonds may be left out."], "caution": "Some of these results are doubtful; see the notes after them.", "structure": {"cell": {"a": 5.545}, "sites": [["Ge", "4a", 0, 0, 0], ["Si", "4c", 0.25, 0.25, 0.25]], "relaxed_in": "r²SCAN", "starting_structure": "a calculated one from the Materials Project"}, "values": {"host_band_gap_eV": 1.01}, "ground_state": {"method": "r²SCAN", "program": "our DFT code", "energy_above_hull_meV_per_atom": 13, "magnetic_order": "none"}, "notes_on_the_results": {"notes": ["Charges from +2 to −4 were calculated, in a supercell of 54 atoms whose images lie 11.8 Å apart. There, at one mean-value k-point, away from Γ, VASP relaxed 26 defect structures with PBEsol, and then, with r²SCAN, the best at each charge that the defect held. A relaxation stops, often at its first step in the second functional, once it is predicted to gain under 4 meV more in the first or 8 meV in the second, and that gain is counted. One that runs out of steps may have up to 50 meV left. The size correction (after Kumagai and Oba) uses a static permittivity of 13.0.", "The study in r²SCAN has these doubts. At a charge of −1 the search missed a lower structure, that of the next charge, so its energy and levels aren't settled. That charge may be the lowest in mid-gap, so the energy there isn't settled. By a count of its electrons it could be a donor, but no run at a positive charge gave a state that is counted. r²SCAN's valence band lies above HSE06's, and may cover a donor level. So any level near that band may be wrong, and a positive charge may be stable. The hybrid started only from its structures, so a level beside a charge of −1 isn't settled here either.", "At a charge of −1 the relaxation missed a lower structure, that of the next charge, so its levels aren't settled.", "With r²SCAN, VASP also relaxed the states that are stable or nearly so in a larger supercell, of 128 atoms whose images lie 15.7 Å apart, and corrected them likewise. That changed their energies by −0.02 eV at 0, −0.18 eV at −1 and +0.26 eV at −2. DD-RSH-CAM wasn't run in that cell, and its energies at those charges are given the same changes. A still larger cell might move a level by up to as much again, either way.", "As the Fermi level rises through the gap, the defect's charge seems to go from 0 to −2. (0/−2) isn't settled, and came out 0.80 eV above the valence-band top and 0.20 eV below the conduction-band bottom. It takes more than one electron at once, but there the charge −1 lies 0.04 eV higher, so near that a negative U isn't shown. No positive state was found to be stable in the gap.", "Counting from the valence-band top, the study from r²SCAN's energies, in HSE06's gap of 1.1 eV, has (0/−2) at 0.76 eV. That puts (0/−2) 0.34 eV below HSE06's conduction-band bottom. Not all of that study's levels are settled.", "At a charge of 0, it has 2 Si at 1.68 Å, where Ge had 4 Si at 2.40 Å (of which 2 Si are now 3.12 Å away), and lies 1.0 Å off the site. At a charge of −2, it has 2 Si at 1.65 Å, where Ge had 4 Si at 2.40 Å (of which 2 Si are now 3.04 to 3.07 Å away), and lies 1.3 Å off the site.", "The defect's own relaxation in DD-RSH-CAM gained 0.03 eV at 0, 0.03 eV at −1, 0.06 eV at −2, 0.05 eV at −3 and 0.04 eV at −4.", "The following capture's numbers are only for information, and aren't settled, since one of its two states isn't counted as stable. At a charge of −2 the defect can capture a hole from the valence-band top, which frees 0.76 eV. Its luminescence isn't settled, since with the atoms held the charge of −1 came out below its relaxed state, so these numbers are only for information. The relaxation is −0.22 eV within the cell, and −0.24 eV with the correction for its size, which would put the emission's peak at 1.00 eV. This capture is at the level (−1/−2), 0.76 eV above the valence-band top and 0.24 eV below the conduction-band bottom. That isn't among the levels above, since the state at a charge of −1 misses being stable by 0.04 eV where it comes nearest. In that state, with one unpaired electron and 58% of the atoms' spin on two Si, it has 2 Si at 1.67 Å, where Ge had 4 Si at 2.40 Å (of which 2 Si are now 3.03 to 3.09 Å away), and lies 1.0 Å off the site.", "That near the conduction-band bottom, and at so high a charge, (0/−2) may not lie in the gap at all, given the error of the correction for the cell's size.", "Another form of this crystal is 5 meV per atom lower, so this one may be unstable to a distortion that this supercell can't hold.", "No functional gave this defect settled charges or levels, so there are none to compare.", "Across a series of dopants on Ge's site in this crystal, r²SCAN, HSE06 and DD-RSH-CAM mostly agree on the trend of the levels that all three give as values. Among 18 dopants, 131 pairs of those levels have the same charges and lie at least 5% of the gap apart in some functional, and all three put 125 of these pairs in the same order. That leaves out any level that one of them doesn't settle, on which they may agree less. On whether a dopant can turn positive, negative, both or neither anywhere in the gap, they agree for 22 of the 24 whose stable charges all three give.", "The remaining notes are on the crystal's structure and ground state.", "At its size, the gap in r²SCAN is typically 20 to 40% too narrow, by our tests, and can be under half the real one."]}, "run_times": {"this_property": ["Our DFT code, r²SCAN DFPT permittivity and Born charges with their ground state (2 atoms, 7×7×7 k-mesh, 10×10×10 k-mesh for the density and further k-points of its own for the field's response): 20 s on 4 vCPUs (Intel Xeon Platinum 8488C).", "Our DFT code, RPA@r²SCAN dielectric matrix at one q-point with its ground state (2 atoms, 2×2×2 k-mesh, 383 empty bands, 150 eV screening cutoff): 2 s on 4 vCPUs (AMD EPYC).", "Our DFT code, DD-RSH-CAM single point (2 atoms, 7×7×7 k-mesh): 4 s on 16 vCPUs (AMD EPYC).", "Our DFT code, DD-RSH-CAM's screened stand-in single point with band energies (2 atoms, 7×7×7 k-mesh, bands at 3 k-points): 7 s on 16 vCPUs (AMD EPYC).", "Our DFT code, r²SCAN single point (2 atoms, 6×6×6 k-mesh): 2 s on 4 vCPUs (AMD EPYC 9R05).", "Our DFT code, HSE06 single point with band energies (2 atoms, 7×7×7 k-mesh, bands at 3 k-points): 6 s on 16 vCPUs (AMD EPYC).", "Our DFT code, r²SCAN single point with band energies (2 atoms, 432 k-points, bands at 4 k-points): 3 s on 4 vCPUs (Intel Xeon 6975P-C).", "Our DFT code, r²SCAN DFPT Γ-point phonons, permittivity and Born charges with their ground state (2 atoms, 7×7×7 k-mesh, 10×10×10 k-mesh for the density and further k-points of its own for the field's response): 12 s on 4 vCPUs (Intel Xeon 6975P-C).", "pydefect, finite-size charge corrections, 33 runs: 1 to 3 s each on 4 vCPUs, summing to 63 s.", "Its runs, timed or not, include those on the perfect crystal, and the semilocal search for the defect's structures."]}}